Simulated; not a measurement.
{"formula": "BaCoOsO6", "space_group": "P312", "property": "orbital make-up of the electronic states", "method": {"name": "r²SCAN+U (U = 2.3 eV on Co), with Löwdin's projections of the states", "program": "our DFT code", "known_error": "In our tests on eleven compounds of Cr to Ni, VASP's U, which acts on other orbitals than our DFT code's, gave the d states 1 to 9 points more of the valence edge, in one made the lowest empty state another band's, and moved the d states' centre up by up to 0.4 eV and the anion's p down by up to 0.6 in the five where those were compared, while another choice of orbitals often changes a share by 10 to 60% of itself."}, "notes": ["Our DFT code projects the states on free atoms' orbitals, made orthogonal by Löwdin's method, and our own script averages over energy, so counts and shares are approximate.", "A shell's centre is the mean energy of the middle 80% of its filled states, over all its element's atoms, and its marks are the means around their 10% and 90% points. Its count includes its share of the bonds, so a formally empty shell has one too.", "What a shell has below the lowest energy that is counted, as in the 2s bands of N, O and F, is left out, so its count can be short.", "Energies are from the valence-band top, and states are counted down to −12 eV, or −17 for Ba 5p. A shell may have gaps between its marks, so its centre is a mean and needn't be a level. Weight in a distant band can pull a mark far out, and the centre too.", "The U lowers the filled states of the shell that it acts on and raises the empty ones, so these figures depend on its size.", "The shares of the highest filled and the lowest empty state are means over any states that are degenerate with them. Those within 0.3 eV can differ, since a flatter band nearby can outweigh that state.", "The rest of the states lies in shells that aren't named, such as most elements' outer s, or in no orbital, as between the atoms. Most metals' empty p shells aren't projected on, so their neighbours' counts and shares take in part of that weight.", "The empty d shell of Ba is projected on for the shares, and not for the counts.", "The d shell of Ba is wide enough to take in part of the neighbours' states, so its weight in the filled states can be too high.", "These states are calculated without spin–orbit coupling, which would split Ba 5p and Os 5d.", "The remaining notes are on the crystal's structure and ground state.", "With spin–orbit coupling a gap in r²SCAN+U is usually too narrow, so it needn't be nearer the real one than the gap without.", "The magnetic orders were compared without spin–orbit coupling, which is strong on Os, and can change which is lowest.", "r²SCAN+U can choose the wrong magnetic order, or give one to a crystal that really has none."], "caution": "The crystal's structure or ground state is in some doubt; see the notes after the results.", "structure": {"cell": {"a": 5.085, "c": 5.664}, "sites": [["Ba", "1a", 0, 0, 0], ["Co", "1d", "1/3", "2/3", 0.5], ["Os", "1f", "2/3", "1/3", 0.5], ["O", "6l", -0.0006, 0.3942, 0.6864]], "relaxed_in": "r²SCAN+U (U = 2.3 eV on Co)", "starting_structure": "a calculated one from the Alexandria database"}, "values": {"filled_shells": {"Ba 5p": {"electrons_per_atom": 5.9, "centre_eV": -11.48, "lower_mark_eV": -11.5, "upper_mark_eV": -10.3}, "Co 3d": {"electrons_per_atom": 7.1, "centre_eV": -2.82, "lower_mark_eV": -5.8, "upper_mark_eV": -1.0}, "Os 5d": {"electrons_per_atom": 4.9, "centre_eV": -5.88, "lower_mark_eV": -7.1, "upper_mark_eV": -1.3}, "O 2p": {"electrons_per_atom": 4.9, "centre_eV": -3.81, "lower_mark_eV": -6.8, "upper_mark_eV": -1.6}}, "shares_within_0.3_eV_of_the_valence_band_top_percent": {"O 2p": 49, "Os 5d": 41, "Co 3d": 5, "Ba 5d": 2, "the rest": 3}, "shares_within_0.3_eV_of_the_conduction_band_bottom_percent": {"Os 5d": 45, "O 2p": 44, "Co 3d": 4, "Ba 5d": 3, "the rest": 4}, "shares_of_the_highest_filled_state_percent": {"O 2p": 53, "Os 5d": 39, "Co 3d": 5, "Ba 5d": 2, "the rest": 2}, "shares_of_the_lowest_empty_state_percent": {"Os 5d": 49, "O 2p": 43, "Ba 5d": 5, "Co 3d": 1, "the rest": 3}}, "ground_state": {"method": "r²SCAN+U", "program": "our DFT code", "energy_above_hull_meV_per_atom": 27, "magnetic_order": "antiferromagnetic"}, "notes_on_the_results": {"notes": ["The highest energy at which Ba 5p holds most of the states is −11.26 eV, and the next band begins 3.95 eV above that.", "The remaining notes are on the crystal's structure and ground state.", "The crystal has moments on Os, which has no U, and in our tests on such compounds the gap in r²SCAN+U was typically a third of HSE06's."]}, "run_times": {"this_property": ["Our DFT code, r²SCAN+U single point with density of states, 2 runs (18 atoms, 7×7×7 k-mesh, 13×13×13 k-mesh for the density of states, spin-polarised): 3.2 to 8.4 min each on 16 vCPUs.", "Of these, the runs added for the analysis of the shells (methods run: r²SCAN+U) used 2.2 vCPU-hours.", "Of these, the runs added for the analysis of the band edges (methods run: r²SCAN+U) used 52 vCPU-minutes.", "A calculation may also rest on runs that weren't added for it."]}}